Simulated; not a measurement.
{"formula": "CsNaV2Br8", "space_group": "R-3", "property": "relaxed structure and formation energy", "method": {"name": "r²SCAN+U+rVV10 (U = 1 eV on V)", "program": "dft", "known_error": "On oxides and halides with a U in our tests, it missed measured formation enthalpies by 0.03 eV per atom and volumes by 2% on average. Its competing phases and elements may have used any of our builds. Put on one zero, their energies agreed within 0.13 meV per atom in nine of ten, but about one magnetic run in fifty ended in another state."}, "notes": ["A learned potential took the relaxation's first steps, and DFT finished it. No distortion of lower symmetry was looked for, except any that an order of spins or orbitals brings, so the crystal may be unstable against one.", "The hull is built from a list of measured and predicted phases of these elements, in the same method. Most of those were relaxed by a learned potential and then loosely by DFT, which in a few left the potential's cell as it was.", "The energies of the metals with a U, and of O₂, F₂ and Cl₂, each have a shift that is fitted to measured formation enthalpies.", "A label such as Br1 counts that element's sites, in the structure's order.", "The formation energy is relative to bcc Cs, bcc Na, V's fitted energy and solid Br₂.", "Our list of phases has no other structure of this formula, so none was compared.", "In our tests on five chlorides and bromides, the gap in r²SCAN with a U was up to 1.5 eV too narrow.", "r²SCAN+U+rVV10 can choose the wrong magnetic order, or give one to a crystal that really has none."], "caution": "Some of these results are doubtful; see the notes after them.", "structure": {"cell": {"a": 6.86, "c": 29.091}, "sites": [["Cs", "3a", 0, 0, 0], ["Na", "3b", 0, 0, 0.5], ["V", "6c", 0, 0, 0.2499], ["Br", "6c", 0, 0, 0.3316], ["Br", "18f", -0.0083, 0.3444, 0.441]], "relaxed_in": "r²SCAN+U+rVV10 (U = 1 eV on V)", "before_relaxation": {"source": "a calculated one from the Alexandria database", "space_group": "R-3", "cell": {"a": 7.097, "c": 30.85}, "sites": [["Cs", "3a", 0, 0, 0], ["Na", "3b", 0, 0, 0.5], ["V", "6c", 0, 0, 0.2489], ["Br", "6c", 0, 0, 0.3261], ["Br", "18f", 0.0058, 0.3508, 0.4407]]}}, "values": {"formation_energy_eV_per_atom": -1.29, "energy_above_hull_meV_per_atom": 81, "band_gap_eV": 2.04, "gap_is_direct": true, "least_direct_gap_eV": 2.04, "density_g_per_cm3": 3.77, "volume_Å3_per_atom": 32.93, "magnetic_order": "ferromagnetic", "kind_of_order_is_decided_in_this_method": false, "net_moment_μB_per_formula_unit": 4.0, "dimensions_of_bonding": 3, "is_polar": false, "nearest_neighbours_Å": {"V–Br": 2.37, "Na–Br": 2.94, "Cs–Br": 3.82}, "neighbours": {"Cs": "12 Br (6 at 3.82 and 6 at 3.96 Å) [CsBr₁₂ cuboctahedron]", "Na": "6 Br at 2.94 Å [NaBr₆ octahedron]", "V": "4 Br (1 at 2.37 and 3 at 2.39 Å) [VBr₄ tetrahedron]", "Br1": "1 V at 2.37 Å and 3 Cs at 3.96 Å", "Br2": "1 V at 2.39 Å, 1 Na at 2.94 Å and 1 Cs at 3.82 Å"}, "lowest_mixture_of_other_formulas": [{"formula": "VBr3", "space_group": "P-1", "share_of_atoms": 0.444, "formation_energy_eV_per_atom": -1.048, "structure_is_by_analogy": true}, {"formula": "Cs3V2Br9", "space_group": "P6_3/mmc", "share_of_atoms": 0.389, "formation_energy_eV_per_atom": -1.555, "structure_is_by_analogy": true}, {"formula": "NaBr", "space_group": "Fm-3m", "share_of_atoms": 0.167, "formation_energy_eV_per_atom": -1.8, "structure_is_from": "the Materials Project"}], "energy_above_that_mixture_meV_per_atom": 81}, "notes_on_the_results": {"notes": ["The lowest orders that were compared lie within 1 meV per magnetic atom of each other, so in this method the crystal would order only below about 10 K, if at all, unless other pairs of spins couple more strongly.", "Through its 6 Br, Na shares corners with 6 V. Through its 4 Br, V shares corners with 3 Na. That count leaves out Cs.", "The magnetic order is undecided, since the lowest states are too close to rank with confidence.", "The gap depends on the order: in r²SCAN+U+rVV10 and on the same k-points, another state, with opposed spins and no net moment, has a gap that is 0.06 eV wider.", "Occupations of the d shells' natural orbitals, out of 1 for each spin, with U = 1 eV on V: V, majority 0.99 × 2, 0.26, 0.25 × 2 and minority 0.19, 0.18 × 2, 0.08 × 2.", "The electrons with a U may settle in several states, and this is the lowest that a search found in this cell.", "The band gap is direct, at a point near k = (0.01, 0.44, 1.31). Both edges of the gap belong to the majority spin. Here k is in the reciprocal axes of the conventional cell."]}, "run_times": {"relaxation_and_ground_state": ["The learned potential PET-OMat, first guess at the structure, which DFT may not use (12 atoms): 7 s on 4 vCPUs (Intel Xeon).", "r²SCAN+U+rVV10 single point, 8 runs (12 atoms): from 11 s (25 k-points, light settings) to 28 s (25 k-points, spin-polarised) on 4 vCPUs (Intel Xeon), summing to 2.5 min.", "r²SCAN+U+rVV10 single point, 10 runs (spin-polarised): from 7 s (12 atoms, 108 k-points) to 27 s (24 atoms, 16 k-points, light settings) on 16 vCPUs, summing to 2.9 min.", "r²SCAN+U+rVV10 search for the lowest filling of the orbitals, 2 runs (12 atoms, spin-polarised, light settings): 45 s (16 k-points) and 51 s (2×2×2 k-mesh) on 4 vCPUs (Intel Xeon).", "r²SCAN+U+rVV10 relaxation (12 atoms, 25 k-points, spin-polarised, 7 steps): 19 s on 16 vCPUs (Intel Xeon).", "r²SCAN+U+rVV10 single point with band energies, 2 runs (12 atoms, 128 k-points, spin-polarised): 9 s (bands at 25 k-points) and 43 s (bands at 50 k-points) on 16 vCPUs (AMD EPYC).", "Together these used 82 vCPU-minutes."]}}